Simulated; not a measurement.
{"formula": "Mg2Pd4Sn3", "space_group": "C2/m", "property": "electric field gradients and quadrupole couplings", "method": {"name": "r²SCAN", "program": "our DFT code", "known_error": "In our tests on 74 crystals, 83 quadrupole couplings of various elements lay typically 10% from the measured ones, and within 25% four times in five, though small ones can be far off."}, "notes": ["The gradients are for atoms at rest. Vzz is the tensor's principal value of largest size. A coupling is the size of eQVzz/h, for the isotope's tabulated quadrupole moment Q (Stone, IAEA, INDC(NDS)-0833, 2021). A site's number counts its element's sites in the structure's order.", "Spin–orbit coupling is left out, which can move the gradients at and beside Sn. In our tests it moved some heavy elements' by next to nothing, and Bi's in Bi₂Se₃ by over half."], "caution": "Some of these results are doubtful; see the notes after them.", "values": {"sites": {"Mg": {"Vzz_1e21_V_per_m2": 1.17, "asymmetry": 0.03, "Vzz_axis": "towards a neighbouring Pd", "isotope": "25Mg", "quadrupole_coupling_size_MHz": 5.65, "highest_NQR_line_MHz": 1.7}, "Pd1": {"Vzz_1e21_V_per_m2": -0.85, "asymmetry": 0.09, "isotope": "105Pd", "quadrupole_coupling_size_MHz": 13.6, "highest_NQR_line_MHz": 4.08}, "Pd2": {"Vzz_1e21_V_per_m2": 1.17, "asymmetry": 0.22, "isotope": "105Pd", "quadrupole_coupling_size_MHz": 18.7, "highest_NQR_line_MHz": 5.55}, "Sn1": {"Vzz_1e21_V_per_m2": -4.29, "asymmetry": 0.26}, "Sn2": {"Vzz_1e21_V_per_m2": -11.6, "asymmetry": 0.02}}}, "structure": {"cell": {"a": 7.924, "b": 4.556, "c": 9.528, "beta": 105.62}, "sites": [["Mg", "4i", 0.4008, 0, 0.1998], ["Pd", "4i", 0.1011, 0, 0.3023], ["Pd", "4i", 0.2957, 0, 0.8918], ["Sn", "2a", 0, 0, 0], ["Sn", "4i", 0.1988, 0, 0.5969]], "relaxed_in": "r²SCAN", "starting_structure": "a calculated one from the Alexandria database"}, "ground_state": {"method": "r²SCAN", "program": "our DFT code", "energy_above_hull_meV_per_atom": 22, "magnetic_order": "none"}, "notes_on_the_results": {"notes": ["The gradient at Pd1 and Pd2 is what is left of large parts that cancel. In our repeats of gradients over 0.3 × 10²¹ V/m² that passed our other checks, our DFT code's and VASP's sizes differed by over a quarter at 3 of 36 sites of Pd and 12 of 55 of Pt.", "At Pd1, Pd2, Sn1 and Sn2, a coarser mesh of k-points may change the gradient by up to a quarter, or by 0.04 × 10²¹ V/m² where it is small.", "The remaining notes are on the crystal's structure and ground state.", "The crystal's structure is within 0.1 Å of space group R-3m."]}, "run_times": {"this_property": ["Our DFT code, r²SCAN single point with electric field gradients, 2 runs (9 atoms): 12 s (1,152 k-points) and 34 s (2,592 k-points) on 16 vCPUs (AMD EPYC)."]}}